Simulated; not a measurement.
{"formula": "Y4GeTe2Se", "space_group": "P2/m", "property": "plasma frequency and Fermi velocity", "method": {"name": "r²SCAN+rVV10", "program": "The DFT code and BoltzTraP2 26.3.1", "known_error": "In our tests on 28 metals, its plasma frequencies missed the measured ones by 13% in the median and were mostly too high, most of all in the magnets Fe and FeSn, at 1.7 and 2.6 times the measured."}, "notes": ["BoltzTraP2 interpolated the bands from 5590 irreducible k-points. The sums over the Fermi surface are at 300 K, without spin–orbit coupling. The plasma frequency is Drude's, unscreened. All electrons are taken to have one mean free path λ, which isn't calculated. Correlations that make electrons heavier are left out."], "structure": {"cell": {"a": 7.258, "b": 4.197, "c": 7.444, "beta": 109.07}, "sites": [["Y", "2m", 0.2516, 0, 0.7796], ["Y", "2n", 0.2326, 0.5, 0.2197], ["Ge", "1a", 0, 0, 0], ["Te", "1f", 0, 0.5, 0.5], ["Te", "1g", 0.5, 0, 0.5], ["Se", "1e", 0.5, 0.5, 0]], "relaxed_in": "r²SCAN+rVV10", "starting_structure": "a calculated one from the Alexandria database"}, "values": {"plasma_frequency_eV": 3.53, "rms_fermi_velocity_1e5_m_per_s": 5.94, "resistivity_times_mean_free_path_1e-16_ohm_m2": 24.6, "lowest_plasma_frequency_eV": 2.86, "highest_plasma_frequency_eV": 3.95, "resistivity_times_mean_free_path_along_best_axis_1e-16_ohm_m2": 20.3, "resistivity_times_mean_free_path_along_worst_axis_1e-16_ohm_m2": 36.1}, "ground_state": {"method": "r²SCAN+rVV10", "program": "dft", "energy_above_hull_meV_per_atom": 0, "magnetic_order": "none"}, "notes_on_the_results": {"notes": ["The plasma frequency is 3.95 eV at 5° from a, 3.69 along b and 2.86 at 5° from the normal to the ab plane, with a root mean square of 3.53. On their own k-mesh, these sums have 0.36 states per eV and atom at the Fermi level.", "The resistivity times λ is 20.3 × 10⁻¹⁶ Ω m² at 3° from a, 22.3 along b and 36.1 at 3° from the normal to the ab plane, with a harmonic mean of 24.6."]}, "run_times": {"this_property": ["r²SCAN+rVV10 single point with band energies, 11 runs (8 atoms, 240 k-points): from 11 s (bands at 100 k-points) to 48 s (bands at 2,006 k-points) on 16 vCPUs (AMD EPYC), summing to 4.9 min.", "BoltzTraP2, band interpolation and Boltzmann transport, 4 runs (8 atoms, 4 bands): from 5 s (100 irreducible k-points) to 43 s (2,006 irreducible k-points) on 4 vCPUs (Intel Xeon), summing to 62 s.", "BoltzTraP2, band interpolation and Boltzmann transport (8 atoms, 4 bands, 5,590 irreducible k-points): 72 s on 32 vCPUs (AMD EPYC).", "Together these used 2.0 vCPU-hours."]}}